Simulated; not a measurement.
{"formula": "BiMnO(PO4)", "space_group": "P-1", "property": "band gap and magnetic moments under pressure", "method": {"name": "r²SCAN+U (U = 1.7 eV on Mn), from cells of slightly less and more volume with the shape and atoms relaxed, at 0 K", "program": "dft", "known_error": "In our tests of r²SCAN on nine mostly stiff crystals without moments, the gap's dE/d ln V was on average 1.0 eV from the measured one and its dE/dP 7 meV per GPa, though a soft crystal's error per GPa can be many times that, and those tests say nothing of a magnet's slopes."}, "notes": ["The slopes leave out spin–orbit coupling, which can change them.", "The remaining notes are on the crystal's structure and ground state.", "In our tests on oxides of divalent Mn or Ni, the gap in r²SCAN with a U was mostly too narrow, by up to 1.8 eV.", "With spin–orbit coupling a gap in r²SCAN+U is usually too narrow, so it needn't be nearer the real one than the gap without.", "r²SCAN+U can choose the wrong magnetic order, or give one to a crystal that really has none."], "caution": "Some of these results are doubtful; see the notes after them.", "values": {"gap_slope_with_pressure_meV_per_GPa": null, "gap_slope_with_log_volume_eV": null, "least_direct_gap_slope_with_log_volume_eV": null, "log_moment_slope_with_log_volume": 0.03, "hydrostatic_bulk_modulus_GPa": 63.7}, "structure": {"cell": {"a": 5.322, "b": 6.748, "c": 6.792, "alpha": 110.26, "beta": 107.37, "gamma": 97.79}, "sites": [["Bi", "2i", 0.105, 0.2695, 0.047], ["Mn", "2i", 0.3298, 0.8718, 0.7085], ["P", "2i", 0.3349, 0.3247, 0.6212], ["O", "2i", 0.1063, 0.2815, 0.395], ["O", "2i", 0.2207, 0.176, 0.7219], ["O", "2i", 0.2626, 0.9998, 0.0451], ["O", "2i", 0.4057, 0.7285, 0.4106], ["O", "2i", 0.4048, 0.5695, 0.7833]], "relaxed_in": "r²SCAN+U (U = 1.7 eV on Mn)", "starting_structure": "a calculated one from the Open Quantum Materials Database"}, "ground_state": {"method": "r²SCAN+U", "program": "dft", "energy_above_hull_meV_per_atom": 0, "band_gap_eV": 3.23, "band_gap_with_spin_orbit_eV": 2.86, "magnetic_order": "antiferromagnetic"}, "notes_on_the_results": {"notes": ["With 2% less and more volume (steps of 0.02 in ln V), and the shape and atoms relaxed, in the same magnetic order, the pressure changes by +1.33 and −1.22 GPa, which is a bulk modulus of 63.7 GPa. Each 1% of volume changes a by 0.43%, b by 0.30% and c by 0.27%, and the angles too.", "The r²SCAN+U gap changes by +26 meV when squeezed and by −13 meV when stretched. Those make no single slope. The squeezed side alone gives a dE/d ln V of −1.29 eV and the stretched side −0.63, and neither counts as a result.", "The least direct gap changes by +18 meV when squeezed and by −5 meV when stretched. Those make no single slope. The squeezed side alone gives a dE/d ln V of −0.91 eV and the stretched side −0.26, and neither counts as a result.", "The integral of the spin density's size, which is 0.62 μB per atom, changes by −0.05% when squeezed and by +0.06% when stretched, so d ln m/d ln V is 0.03."]}, "run_times": {"this_property": ["r²SCAN+U relaxation in a fixed cell, 11 runs (32 atoms, 96 k-points, spin-polarised): from 53 s (4 steps) to 3.1 min (8 steps) on 16 vCPUs, summing to 16 min.", "r²SCAN+U single point with band energies, 3 runs (32 atoms, 96 k-points, bands at 41 k-points, spin-polarised): 36 to 48 s each on 16 vCPUs (AMD EPYC), summing to 2.1 min.", "Together these used 4.9 vCPU-hours."]}}